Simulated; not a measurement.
{"formula": "CaGa2S4", "space_group": "Cccm", "property": "vacancy", "of": {"defect": "Ca vacancy", "charge": 0}, "method": {"name": "r²SCAN supercell, relaxed in a fixed cell", "program": "dft", "known_error": "In 25 pure metals the vacancy's energy was 0.3 eV from the measured one on average and up to 1.1 eV off, and five vacancies other than O's in compounds with a gap were 0.2 to 1.1 eV too low; no alloy or metallic compound was checked, and of magnetic compounds only two oxides, whose O vacancies were 0.3 and 0.9 eV too high."}, "notes": ["It is in a supercell of 70 atoms that repeats every 10.2 Å.", "In the compound the chemical potential of Ca is at most its element's, and wherever it is lower, the vacancy costs less by as much.", "Only the neutral defect was calculated, though in a crystal with a gap a charged one may cost less.", "The remaining notes are on the crystal's structure and ground state.", "A real form can lie above another if it is made at high pressure or temperature. DFT can also misrank two forms, as r²SCAN puts rutile above anatase, and hcp Co above bcc.", "The gap in r²SCAN is typically 20 to 30% too narrow, by our tests."], "caution": "Some of these results are doubtful; see the notes after them.", "values": {"formation_energy_with_its_atom_put_in_its_element_eV": 7.51, "element_as": "fcc Ca (space group Fm-3m)", "change_of_net_moment_muB": 0.0}, "structure": {"cell": {"a": 6.01, "b": 10.151, "c": 10.178}, "sites": [["Ca", "4a", 0, 0, 0.25], ["Ga", "8l", 0.0015, 0.2661, 0], ["S", "8k", 0.25, 0.25, 0.1697], ["S", "8l", 0.227, 0.9187, 0]], "relaxed_in": "r²SCAN", "starting_structure": "a calculated one from the Materials Project"}, "ground_state": {"method": "r²SCAN", "program": "dft", "energy_above_hull_meV_per_atom": 18, "magnetic_order": "none"}, "notes_on_the_results": {"notes": ["With no atom moved, it would take 8.02 eV in a run without spin, and perhaps far less with spin.", "Relaxing moves the nearest atoms: 8 S by between 0.86 Å inwards and 0.24 Å outwards. That counts only the distance from the site, and the whole move is up to 1.65 Å. The distances that shorten by 0.4 Å or more, to under 3.6 Å, are 1 S–S from 3.78 to 2.12 Å and 1 Ga–S from 3.69 to 3.26 Å.", "The crystal's gap in r²SCAN is 3.06 eV, and the vacancy leaves 2.0 empty states in it, about 2.2 eV above the valence band.", "A learned potential (PET-OMat) gave DFT its first guess, and found no other low minimum by pushing the atoms around this vacancy. Four further starting structures for DFT had a new bond between two of the vacancy's anions. One of those gave the lowest form. Also relaxed: the same site from its first guess, 0.29 eV higher (its largest move is Ga's 0.10 Å); the same site from a starting structure with bonded anions, 0.33 eV higher (its largest move is Ga's 0.99 Å and its shortest new contact is S–S at 2.10 Å); the same site from a starting structure with bonded anions, 0.55 eV higher (its largest move is Ga's 1.26 Å and its shortest new contact is S–S at 2.13 Å); the same site from a starting structure with bonded anions, 0.71 eV higher.", "The remaining notes are on the crystal's structure and ground state.", "The crystal lies 18 meV per atom above another structure of this formula, one from the Materials Project in space group Fddd."]}, "run_times": {"this_property": ["The learned potential PET-OMat, relaxations of a supercell with a vacancy (69 atoms, 1 defect position): 33 s on 16 vCPUs (AMD EPYC).", "r²SCAN relaxation in a fixed cell, 6 runs (6 k-points): from 27 s (69 atoms, 4 steps) to 67 s (69 atoms, 8 steps) on 16 vCPUs, summing to 4.4 min.", "r²SCAN single point, 12 runs (69 atoms): from 21 s (6 k-points) to 59 s (6 k-points, spin-polarised) on 16 vCPUs (AMD EPYC), summing to 7.6 min.", "r²SCAN single point, 2 runs (14 atoms): 9 s (30 k-points) and 11 s (75 k-points) on 4 vCPUs (AMD EPYC).", "Together these used 3.4 vCPU-hours.", "Its runs, timed or not, include those on the perfect crystal, but not any shared ones behind its element's energy."]}}